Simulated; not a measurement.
{"formula": "Sc2Pt2In", "space_group": "P4/mbm", "property": "surface energy and work function", "of": {"face": "(1 1 0)", "terminations": ["2 In, with Sc at 0.91 Å beneath it as cut", "Sc, with Pt at 0.34 Å beneath it as cut"]}, "method": {"name": "r²SCAN on a slab", "program": "dft", "known_error": "In our r²SCAN tests, work functions were 0.2 eV too low on average and up to 0.7 (37 faces of 16 crystals), and five elements' mean surface energies within 21% of measurement; compounds' are untested."}, "notes": ["The surface stress is rough: in our test on one face of a metal, it went from 0.8 to 1.9 N/m with the mesh and the thickness.", "The cut breaks 22.4 Sc–In (3.28 Å), 11.2 Pt–In (2.95 Å) and 11.2 Sc–Pt (2.73 Å) bonds per nm², for the two new faces together.", "The slab's two sides differ, so its energy and stress are their means, and any pair of numbers is in the order of the terminations.", "The slab is bare and stoichiometric. A learned potential (PET-OMat) chose its cut and starting positions, from which r²SCAN relaxed it, with its middle held. A reconstruction may have been missed, and no other thickness was tried.", "The values leave out spin–orbit coupling."], "structure": {"cell": {"a": 7.553, "c": 3.336}, "sites": [["Sc", "4g", 0.165, 0.665, 0], ["Pt", "4h", 0.3673, 0.8673, 0.5], ["In", "2b", 0, 0, 0.5]], "relaxed_in": "r²SCAN", "starting_structure": "a calculated one from the Alexandria database", "slab": {"atoms": 30, "thickness_A": 16.0, "surface_cell": {"a": 3.34, "b": 10.68, "gamma": 90.0}}}, "values": {"mean_surface_energy_J_per_m2": 1.5, "work_function_eV": [4.31, 3.38], "mean_tensile_surface_stress_averaged_over_directions_N_per_m": 1.0, "outer_atoms_move_out_from_slab_middle_A": [{"In": -0.14}, {"Sc": -0.27}]}, "ground_state": {"method": "r²SCAN", "program": "dft", "energy_above_hull_meV_per_atom": 1, "magnetic_order": "none"}, "notes_on_the_results": {"notes": ["Another cut of this face gives 1.49 J/m²."]}, "run_times": {"this_property": ["The learned potential PET-OMat, first guess at the structure, which DFT may not use (10 atoms): 10 s on 4 vCPUs (AMD EPYC).", "The learned potential PET-OMat, screening and relaxations of candidate slabs, 3 runs (at most 112 atoms): from 51 s (1 face) to 3.5 min (9 faces) on 16 vCPUs, summing to 5.3 min.", "r²SCAN relaxation in a fixed cell, 5 runs (cell with vacuum): from 81 s (20 atoms, 55 k-points, 5 steps) to 1.8 min (30 atoms, 44 k-points, 6 steps) on 16 vCPUs, summing to 7.4 min.", "r²SCAN single point, 9 runs: from 29 s (10 atoms, 1,224 k-points) to 2.9 min (20 atoms, 136 k-points, cell with vacuum) on 16 vCPUs (Intel Xeon), summing to 13 min.", "Together these used 6.9 vCPU-hours.", "These runs were for 5 cuts of its faces together."]}}